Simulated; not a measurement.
{"formula": "ZnFeO(PO4)", "space_group": "Cc", "property": "magnetic ordering temperature, exchange couplings and magnons", "method": {"name": "r²SCAN+U (U = 2.5 eV on Fe) fit to collinear orders' energies, with a classical Monte Carlo", "program": "The DFT code and UppASD 6.0.2", "known_error": "On oxides and fluorides with a U it was mostly too low, and came within a quarter of the measured ordering temperature for 7 of 9 in our first test but only 1 of 11 in a second, where it gave 0.1 to 2 times the measured one, and it was far too high for a ferromagnetic iodide."}, "notes": ["The couplings are from the energies of collinear orders, with the relaxed crystal held. 15 runs were made, in cells of up to 32 atoms. The k-meshes have 27 to 54 points.", "The magnons are from linear spin-wave theory without anisotropy.", "The Curie–Weiss temperature is much rougher than an ordering temperature, and can have the wrong sign where couplings compete.", "A coupling's neighbours are the number of such pairs that an atom of its first site has, on average.", "With the same couplings, quantum spins S would have mean-field and Curie–Weiss temperatures (S + 1)/S times as large as these classical ones.", "With a U the couplings and magnons may still be too strong. Classical spins order too low, which can hide that in the temperature.", "The remaining notes are on the crystal's structure and ground state.", "In our tests on oxides, the gap in r²SCAN with a U missed measured ones by 0.5 eV on average, and was about as often too wide as too narrow.", "r²SCAN+U can choose the wrong magnetic order, or give one to a crystal that really has none."], "caution": "Some of these results are doubtful; see the notes after them.", "values": {"neel_temperature_K": 149, "mean_field_temperature_K": 440, "curie_weiss_temperature_K": -462, "model_keeps_the_order": true, "magnon_bandwidth_meV": 45, "fastest_magnon_speed_km_per_s": 23, "slowest_magnon_speed_km_per_s": 3.3, "mean_spins_with_what_they_induce_μB": {"Fe": 5.0}, "chief_couplings": [{"pair": "Fe–Fe", "distance_Å": 3.54, "neighbours": 2, "spins": "opposed", "J_meV": -53.0}, {"pair": "Fe–Fe", "distance_Å": 5.43, "neighbours": 2, "spins": "parallel", "J_meV": -0.28}, {"pair": "Fe–Fe", "distance_Å": 5.45, "neighbours": 2, "spins": "opposed", "J_meV": -1.3}, {"pair": "Fe–Fe", "distance_Å": 5.54, "neighbours": 2, "spins": "parallel", "J_meV": -0.24}, {"pair": "Fe–Fe", "distance_Å": 6.52, "neighbours": 2, "spins": "opposed", "J_meV": -4.0}, {"pair": "Fe–Fe", "distance_Å": 7.07, "neighbours": 2, "spins": "parallel", "J_meV": -0.9}]}, "structure": {"cell": {"a": 7.364, "b": 8.032, "c": 7.07, "beta": 117.69}, "sites": [["Zn", "4a", 0, 0.188, 0], ["Fe", "4a", 0.002, 0.495, 0.2713], ["P", "4a", 0.0026, 0.1402, 0.5211], ["O", "4a", 0.0026, 0.4178, 0.02], ["O", "4a", 0.0229, 0.2494, 0.355], ["O", "4a", 0.1828, 0.0135, 0.6232], ["O", "4a", 0.3208, 0.4847, 0.9152], ["O", "4a", 0.4831, 0.2532, 0.1913]], "relaxed_in": "r²SCAN+U (U = 2.5 eV on Fe)", "starting_structure": "a calculated one from the Materials Project"}, "ground_state": {"method": "r²SCAN+U", "program": "dft", "energy_above_hull_meV_per_atom": 38, "magnetic_order": "antiferromagnetic"}, "notes_on_the_results": {"notes": ["They are fitted to E = −Σ J e·e over pairs of unit vectors, so a positive J favours parallel spins. There are 7 couplings, out to 7.1 Å, which take in those of longer bonds. Of the couplings, 1 is too small to tell from none, and taken as none. The fit misses the energies by 0.25 meV per spin, where those energies span 120 meV per spin.", "All of one atom's couplings add up to: Fe +114 meV. In such a sum each counts as positive where it favours this order. In the model, parallel spins lie 117 meV per spin above this order, with the structure held.", "In the model this order is stable against every small turn, so no spiral, canting or other order lies lower.", "In one direction its order has next to no stiffness, since its layers or chains are hardly coupled or since couplings cancel, and a lone layer or chain of such spins never quite orders. So the Monte Carlo's figure is only an estimate: the temperature at which the order spreads across the finite sample that was simulated, or across one of its layers. Whether and where the real crystal orders would depend on its anisotropy and on quantum fluctuations, which are left out.", "The remaining notes are on the crystal's structure and ground state.", "The crystal's relaxation began in space group P1 with 16 atoms in the primitive cell, and ended within 0.03 Å of the higher symmetry of space group Cc."]}, "run_times": {"this_property": ["r²SCAN+U single point, 15 runs (spin-polarised): from 9 s (16 atoms, 54 k-points) to 25 s (32 atoms, 30 k-points) on 16 vCPUs (AMD EPYC), summing to 4.8 min.", "UppASD, classical Heisenberg Monte Carlo temperature scan with the model's ground state and spin waves (4 spins and 24 couplings per cell, supercells of some thousands of spins): 21 s on 16 vCPUs (Intel Xeon).", "Together these used 82 vCPU-minutes."]}}